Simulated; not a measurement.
{"fragment": "PH", "formula": "PH", "face": "Rh(100)", "about": "Part of a network of reactions for the thermal atomic layer deposition of Rh on itself. The slab was cut from the crystal at rev-vdW-DF2's lattice (a = 3.811 Å), and is 7.6 Å thick, with its lowest 60% of atoms held. In rev-vdW-DF2 its surface energy is 14% above that of the lowest face that was tried, (111). In rev-vdW-DF2's tests of this slab with Cl, CO and an adatom, a finer k-mesh than the energies' moved an energy of adsorption by up to 0.01 eV (0.6%), a wider cell (where the site was the same) by 0.007 eV (0.4%), and more held layers by 0.02 eV (1.1%), where the percentages are of those energies' mean size.", "method": "Plane-wave PAW DFT. rev-vdW-DF2 made the structures and vibrations, from starts that learned potentials proposed, and r²SCAN+rVV10, optB88-vdW and RPBE are single points on those structures. optB88-vdW is close kin to rev-vdW-DF2, so their agreement shows little, and RPBE has no dispersion, so it binds large fragments too weakly. A star marks what is adsorbed. Each fragment is alone in its cell on a clean face, where a film that grows is crowded and rough. Energies are electronic, with no zero-point energy unless they say so. The slab is Rh80, with its lowest 48 atoms held, in a cell of 1.16 nm² by 22.5 Å, with a dipole correction. Its k-mesh is 2×2 shifted for structures and 3×3 for energies, which are extrapolated from a Gaussian smearing of 0.2 eV. Each energy had a search for lower electronic states. rev-vdW-DF2's also tested for a magnet, and the other methods have spin only where it found one. Free molecules and solids were relaxed in rev-vdW-DF2 too, in cells and meshes of their own, and each method has one cutoff for them and the slab. Atoms count as bonded within 1.22 times the sum of their covalent radii plus 0.1 Å, and hollows of different stacking aren't told apart. Wavenumbers are with the slab held still, so by the reduced mass the stretch of a bond to one of its atoms is too low, by up to about half where that atom is much the lighter.", "search": "The learned potential PET-MAD relaxed 32 starts, which were made by docking it at random sites. It then tried 16 changes to the lowest. Another learned potential relaxed 48 more starts. DFT relaxed 1 of the proposed structures.", "known_errors": ["Against 9 binding energies of H, O and small molecules on Ru, Rh and Ir, derived from measurements, the mean absolute error was 0.33 eV (29% of the mean size) in rev-vdW-DF2, 0.49 (43%) in r²SCAN+rVV10, 0.33 (29%) in optB88-vdW and 0.29 (25%) in RPBE. In rev-vdW-DF2, all of them were too strong. RPBE's error is mostly that of NH₃ and two alkanes, which it binds too weakly or not at all. In rev-vdW-DF2, 7 differences between them of over 0.2 eV (0.61 on average) were 25% off, and 100% had the right sign. So rev-vdW-DF2 missed our pass mark (0.2 eV and 25%, with differences under 50% off and 85% right in sign). Trends between faces are barely tested. No measured case had a halogen, a precursor or a large ligand, or was on Mo or a compound.", "A random 75 early fragments were searched again, about three times as hard and from another seed. In rev-vdW-DF2 that found a state over 0.1 eV lower (3% of a mean formation energy) in 6 of them, by at most 0.8 eV. The larger ones among them had had about 50 to 65 starts on PET-MAD, where later ones have 112."], "first_starts_that_became_something_else_on_PET-MAD": {"H* + P*": 18}, "formation_energy_eV": {"reaction": "PH3(g) → PH* + H2(g)", "rev-vdW-DF2": -3.09, "r²SCAN+rVV10": -3.43, "optB88-vdW": -2.95, "RPBE": -2.54, "range": "0.89 eV, 30% of their mean size (0.48 eV without RPBE)", "signs": "agree"}, "in_rev-vdW-DF2": {"bonded": "P to 4 Rh", "bonds_to_the_slab_Å": {"P1–Rh(s)": [2.31, 2.31, 2.31, 2.31]}, "own_bonds_Å": {"P1–H2": 1.43}, "bader_charge_e": 0.09, "bader_charges_e": {"P1": 0.49, "H2": -0.41}, "work_function_eV": {"clean": 5.37, "with_it": 5.22}, "d_band_centre_of_the_bonded_atoms_when_clean_eV": -1.69, "largest_move_of_a_slab_atom_Å": 0.08, "wavenumbers_cm-1": "272 272 306 541 542 2252", "structure_Å": "P1 0.00 0.00 1.31; H2 0.00 0.00 2.74; Rh(s) 1.38 1.38 0.07; Rh(s) 1.38 -1.38 0.07; Rh(s) -1.38 1.38 0.07; Rh(s) -1.38 -1.38 0.07"}, "run_times": ["a search for a fragment's poses with the learned potential PET-MAD (82 atoms): 136 s on 16 vCPUs (AMD EPYC).", "relaxations with a learned potential, and not DFT (82 atoms): 8 s on one shared H100.", "rev-vdW-DF2 relaxation of a slab, 2 runs (80 to 82 atoms): 67 to 126 s each on 16 vCPUs (Intel Xeon).", "rev-vdW-DF2 single point on a slab, with a search for lower electronic states, 3 runs (80 to 82 atoms): 26 to 535 s each on 16 vCPUs (AMD EPYC, Intel Xeon).", "r²SCAN+rVV10 single point on a slab, with a search for lower electronic states, 2 runs (80 to 82 atoms): 183 to 309 s each on 16 vCPUs (AMD EPYC, Intel Xeon).", "optB88-vdW single point on a slab, with a search for lower electronic states, 2 runs (80 to 82 atoms): 76 to 98 s each on 16 vCPUs (Intel Xeon).", "RPBE single point on a slab, with a search for lower electronic states, 2 runs (80 to 82 atoms): 41 to 51 s each on 16 vCPUs (AMD EPYC, Intel Xeon).", "rev-vdW-DF2 force constants of an adsorbate by finite differences in the DFT code (82 atoms): 404 s on 16 vCPUs (Intel Xeon)."]}